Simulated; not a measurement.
{"formula": "K3Ca2RuO6", "space_group": "C2/m", "property": "lattice thermal conductivity", "of": {"temperature_K": 300}, "method": {"name": "the phonons' Boltzmann equation with three-phonon, four-phonon and isotope scattering but none by spins, and wave-like tunnelling between branches, on forces from r²SCAN", "program": "The DFT code, phono3py 4.13 and FourPhonon 1.3, with our own scripts for the force constants", "known_error": "In our test of r²SCAN near 300 K on 44 crystals that are bonded in three dimensions, it lay typically 13% above single crystals' measured values and 50% above polycrystals', and one in ten was off by a factor of 2. None of those was a metal or a magnet, or held hydrogen."}, "notes": ["The crystal is taken as perfectly ordered, and any mixing of its elements on one kind of site, as in a solid solution, would usually lower the conductivity, and greatly if their masses differ widely.", "The conductivity is a mean over directions, for the perfect lattice as it is at 0 K, whether or not that survives to this temperature.", "The force constants were fitted to the forces in 58 randomly displaced supercells, with Born charges found by perturbation theory with PBEsol+U, on the crystal as relaxed in that, with a U of 3.5 eV on Ru.", "The forces are those of the antiferromagnetic state that was calculated, at 0 K. Heat that the spins carry is left out, and so is their scattering of phonons. That scattering would lower the lattice's part, above all where the spins are disordered. In our test at 300 K, MnF₂, MnO and MnTe, and NiO and Fe₂O₃ with a U, came out at 0.7 to 1.4 times their measured conductivities, but Cr₂O₃ at 3.4 times.", "The strongest bonds set the cubic forces' share, which says little of a loosely held atom.", "The carriers' medians are weighted by the heat that each mode carries, and that of the free path needn't be the product of the other two. These medians follow whichever modes still carry the heat, so more scattering can raise them.", "Branches are counted from the lowest at each wavevector.", "The phonons' mesh has 810 wavevectors, and a listed mode's share of the heat is that of all its equivalent wavevectors together. The modes nearest Γ also stand for the longer waves that the mesh misses, so their shares, and those of the lowest frequencies, depend on the mesh.", "Tunnelling between branches is in the conductivity, and is left out of the shares of the heat and of the medians.", "An element's sites are numbered in the order in which the structure lists them.", "The heat capacity and the diffusivity too are the vibrations' alone.", "Wavevectors q are in the reciprocal axes of the conventional cell.", "The remaining notes are on the crystal's structure and ground state.", "r²SCAN can choose the wrong magnetic order, or give one to a crystal that really has none."], "caution": "The crystal's structure or ground state is in some doubt; see the notes after the results.", "structure": {"cell": {"a": 5.783, "b": 10.006, "c": 6.364, "beta": 107.72}, "sites": [["K", "2a", 0, 0, 0], ["K", "4g", 0, 0.3317, 0], ["Ca", "4h", 0, 0.1666, 0.5], ["Ru", "2d", 0, 0.5, 0.5], ["O", "4i", 0.274, 0, 0.6848], ["O", "8j", 0.2059, 0.3558, 0.6843]], "relaxed_in": "r²SCAN", "starting_structure": "a calculated one from the Alexandria database"}, "values": {"conductivity_W_per_m_K": 5.5, "conductivity_by_axis_W_per_m_K": {"a": 6.2, "b": 5.2, "c": 5.2}, "principal_conductivities_W_per_m_K": [5.0, 5.2, 6.2], "isotopically_pure_conductivity_W_per_m_K": 5.6, "conductivity_in_100_nm_grains_W_per_m_K": 3.8, "conductivity_by_axis_within_one_100_nm_grain_W_per_m_K": {"a": 4.4, "b": 3.8, "c": 3.4}, "frequency_below_which_heat_is_carried_in_100_nm_grains_cm-1": {"50%": 89, "90%": 242}, "percent_of_heat_by_the_lowest_three_branches_in_100_nm_grains": 60, "lattice_thermal_diffusivity_mm2_per_s": 2.3, "isochoric_heat_capacity_MJ_per_m3_K": 2.37, "heat_carriers": {"median_free_path_nm": 29, "median_speed_km_per_s": 3.3, "median_lifetime_ps": 8.9, "percent_of_heat_capacity_that_carries_half_the_heat": 0.92}, "frequency_below_which_heat_is_carried_cm-1": {"50%": 69, "90%": 216}, "percent_of_heat_by_frequency_cm-1": {"0 to 50": 31, "50 to 100": 37, "100 to 150": 14, "150 to 200": 7, "200 to 250": 5, "250 to 300": 1, "300 to 350": 0, "350 to 400": 1, "over 400": 5}, "percent_of_heat_by_branch": {"1": 19, "2": 29, "3": 24, "4": 4, "5": 3, "6": 1, "7 to 36": 20}, "modes_that_carry_the_most_heat": [{"branch": 3, "at": "q = (1/9, 0, 0)", "equivalent_wavevectors": 2, "frequency_cm-1": 43, "speed_km_per_s": 6.4, "lifetime_ps": 46, "percent_of_heat": 3.8}, {"branch": 3, "at": "q = (0, 0, 1/9)", "equivalent_wavevectors": 2, "frequency_cm-1": 39, "speed_km_per_s": 6.4, "lifetime_ps": 42, "percent_of_heat": 3.1}, {"branch": 3, "at": "q = (0, 1/5, 0)", "equivalent_wavevectors": 2, "frequency_cm-1": 44, "speed_km_per_s": 6.5, "lifetime_ps": 30, "percent_of_heat": 2.7}, {"branch": 2, "at": "q = (0, 1/5, 1/9)", "equivalent_wavevectors": 4, "frequency_cm-1": 37, "speed_km_per_s": 4.0, "lifetime_ps": 45, "percent_of_heat": 2.5}, {"branch": 2, "at": "q = (1/9, 0, −1/9)", "equivalent_wavevectors": 2, "frequency_cm-1": 29, "speed_km_per_s": 4.0, "lifetime_ps": 76, "percent_of_heat": 2.4}, {"branch": 3, "at": "q = (1/9, 1/5, −1/9)", "equivalent_wavevectors": 4, "frequency_cm-1": 62, "speed_km_per_s": 5.9, "lifetime_ps": 18, "percent_of_heat": 2.2}, {"branch": 1, "at": "q = (1/9, 0, −1/9)", "equivalent_wavevectors": 2, "frequency_cm-1": 26, "speed_km_per_s": 3.5, "lifetime_ps": 73, "percent_of_heat": 1.8}, {"branch": 3, "at": "q = (1/9, 1/5, 0)", "equivalent_wavevectors": 4, "frequency_cm-1": 62, "speed_km_per_s": 6.1, "lifetime_ps": 14, "percent_of_heat": 1.8}], "heat_capacity_weighted_anharmonic_linewidth_percent_of_frequency": 1.7, "cubic_forces_at_classical_thermal_displacements_percent_of_harmonic": 18, "four_phonon_percent_of_heat_carrying_phonons_scattering": 9, "tunnelling_percent_of_conductivity": 5}, "ground_state": {"method": "r²SCAN", "program": "dft", "energy_above_hull_meV_per_atom": 0, "magnetic_order": "antiferromagnetic"}, "notes_on_the_results": {"notes": ["The direction of the lowest principal value lies 6° from the normal to a and b.", "The conductivity would be 12% higher without four-phonon scattering, and 1% higher in the relaxation-time approximation.", "Our own correction for the longest sound waves, which phono3py's mesh samples poorly, gives 12% of the conductivity.", "The grains' walls are taken to scatter every phonon. The conductivity in grains includes 0.28 W/(m K) of tunnelling, which was calculated again with the walls' scattering added to the modes' widths. The values by axis within one grain include tunnelling.", "Tunnelling isn't calculated again for the mean values without four-phonon scattering and with one isotope of each element, but is held at 0.28 W/(m K).", "By the fitted force constants, the lowest optical mode at Γ is 94 cm⁻¹, with 80% of its kinetic energy on K (66% on K1 and 14% on K2); and the lowest mode of the waves that double the cell, at q = (0, 0, 1/2), is 65 cm⁻¹, moving the atoms mostly along b, with 37% of its kinetic energy on Ru, 30% on O (20% on O2) and 29% on Ca. A mode can be low because its atoms are heavy, so these shares needn't show which atom is held most loosely.", "A separate calculation of its harmonic spectrum, by frozen waves, found no imaginary mode at its own wavevectors.", "The remaining notes are on the crystal's structure and ground state.", "Without a U, the gap in r²SCAN of a compound with moments on an open d shell can be several times too narrow.", "The ground state leaves out spin–orbit coupling, which is strong on Ru, and can change or remove the moments, and with them the order and any gap."]}, "run_times": {"this_property": ["Drawing of randomly displaced supercells: 2 s on 4 vCPUs (Intel Xeon).", "r²SCAN single point, 62 runs (spin-polarised): from 22 s (72 atoms, 2×2×2 k-mesh) to 3.6 min (120 atoms, 12 k-points) on 16 vCPUs (Intel Xeon), summing to 82 min.", "PBEsol+U single point (24 atoms, 30 k-points, spin-polarised): 35 s on 4 vCPUs (Intel Xeon).", "PBEsol+U single point (24 atoms, 120 k-points, spin-polarised): 20 s on 16 vCPUs (Intel Xeon).", "PBEsol+U relaxation (24 atoms, 30 k-points, spin-polarised, 5 steps): 13 s on 16 vCPUs (Intel Xeon).", "PBEsol+U single point with band energies, 3 runs (24 atoms, 120 k-points, spin-polarised): from 38 s (bands at 90 k-points) to 70 s (bands at 82 k-points) on 16 vCPUs (Intel Xeon), summing to 2.5 min.", "PBEsol+U DFPT permittivity and Born charges with their ground state (24 atoms, 48 k-points, further k-points of its own for the field's response, spin-polarised): 92 s on 16 vCPUs (Intel Xeon).", "phono3py and FourPhonon, phonon Boltzmann transport with three-phonon scattering and randomly sampled four-phonon processes, after a fit of force constants to given forces (12 atoms, 810 three-phonon q-points): 7.1 min on 16 vCPUs (AMD EPYC).", "Together these used 25 vCPU-hours."]}}